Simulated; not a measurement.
{"formula": "YbPo", "space_group": "Fm-3m", "property": "orbital make-up of the electronic states", "method": {"name": "r²SCAN+rVV10, with Löwdin's projections of the states", "program": "our DFT code", "known_error": "In our tests on 61 crystals, our DFT code and VASP agreed within 0.05 eV on a centre and 1 point on a share nine times in ten, but another choice of orbitals often changes a share by 10 to 60% of itself, and typically moves a centre by 0.1 eV, or by 0.3 for an early metal's d and 0.7 for a metal's p."}, "notes": ["Our DFT code projects the states on free atoms' orbitals, made orthogonal by Löwdin's method, and our own script averages over energy, so counts and shares are approximate.", "A shell's centre is the mean energy of the middle 80% of its filled states, over all its element's atoms, and its marks are the means around their 10% and 90% points. Its count includes its share of the bonds, so a formally empty shell has one too.", "Energies are from the Fermi level, and states are counted down to −12 eV, or −17 for Yb 5d and Po 6p. A shell may have gaps between its marks, so its centre is a mean and needn't be a level. Weight in a distant band can pull a mark far out, and the centre too.", "Densities of states are of both spins, and are converged to about 5%, except beside narrow peaks and in dips. Those at the Fermi level are averaged over about 0.1 eV, so beside a steep edge they take in its tail.", "Most metals' empty p shells aren't projected on, so their neighbours' counts and shares take in part of that weight.", "The d shell of Yb is wide enough to take in part of the neighbours' states, so its weight in the filled states and at the Fermi level can be too high.", "These states are calculated without spin–orbit coupling, which would split Po 6p and Yb 4f.", "The remaining notes are on the crystal's structure and ground state.", "Nearly all the compounds of Po from which the hull is built are copies of like elements' compounds, so a missing competing phase is likelier than usual.", "r²SCAN binds trivalent Yb too weakly, by about 0.6 eV for each Yb atom beyond its usual error, and divalent YbCl₂ by 0.4, in our tests against measurement. It also puts Yb's filled 4f levels too high, which narrows the gap of a compound of divalent Yb or closes it."], "caution": "Some of these results are doubtful; see the notes after them.", "values": {"filled_shells": {"Yb 5d": {"electrons_per_atom": 1.6, "centre_eV": -5.05, "lower_mark_eV": -13.9, "upper_mark_eV": -1.8}, "Yb 4f": {"electrons_per_atom": 13.9, "centre_eV": -0.24, "lower_mark_eV": -0.3, "upper_mark_eV": -0.2}, "Po 6p": {"electrons_per_atom": 4.4, "centre_eV": -3.59, "lower_mark_eV": -4.9, "upper_mark_eV": -2.7}}, "states_at_the_fermi_level_per_eV_per_atom": 0.28, "mean_states_per_eV_per_atom_in_ranges_from_the_fermi_level": {"−1.5 to 0 eV": 4.67, "−0.3 to 0 eV": 23.1, "0 to 0.3 eV": 0.1, "0 to 1.5 eV": 0.3}, "shares_at_the_fermi_level_percent": {"Yb 4f": 91, "Yb 5d": 5, "Po 6p": 3}, "states_at_the_fermi_level_per_eV_per_atom_of_its_element": {"Yb 5d": 0.03, "Yb 4f": 0.51, "Po 6p": 0.019}}, "structure": {"cell": {"a": 6.407}, "sites": [["Yb", "4a", 0, 0, 0], ["Po", "4b", 0.5, 0.5, 0.5]], "relaxed_in": "r²SCAN+rVV10", "starting_structure": "a measured one from the Crystallography Open Database"}, "ground_state": {"method": "r²SCAN+rVV10", "program": "our DFT code", "energy_above_hull_meV_per_atom": 0, "magnetic_order": "none"}, "notes_on_the_results": {"notes": ["Averaged over about 0.1 eV, the curve that gives the ranges' means has 0.691 at its own Fermi level, so the figures at the Fermi level depend much on how the states are smeared and sampled.", "Within 1.5 eV of the Fermi level the density of states, per eV and atom and averaged over about 0.1 eV, is highest (35.31) at −0.25 eV. It stays above half of that from −0.33 to −0.12 eV. Unaveraged, it is under 0.002, as in a gap or a very light band, from about −1.89 to −0.34 eV.", "The remaining notes are on the crystal's structure and ground state.", "Its volume ends 6% smaller than in the measured structure from which it began, which is beyond the usual error.", "One compound that might be among its lowest competing phases, Yb₂Po₃ (structure by analogy, space group P2_1/m, with 30 atoms in its primitive cell), went uncalculated, so the energy above the hull may be too low.", "Spin–orbit coupling takes the ground state's density of states at the Fermi level from 0.28 to 4.67 per eV per atom. So large a change may come from a sharp peak, and is then unreliable."]}, "run_times": {"this_property": ["Our DFT code, r²SCAN+rVV10 single point with density of states (2 atoms, 10×10×10 k-mesh, 18×18×18 k-mesh for the density of states): 16 s on 4 vCPUs (AMD EPYC)."]}}